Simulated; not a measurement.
{"formula": "Cs2UTe4", "space_group": "I4/mmm", "property": "band gap", "method": {"name": "HSE06, without phonons or spin–orbit coupling", "program": "dft", "known_error": "In our tests HSE06 left no gap in two magnets that are measured to have one of about 1 eV or more."}, "notes": ["The calculation keeps the crystal's symmetry, so it could miss a gap that needs orbitals or charges to order, or atoms to pair.", "The remaining notes are on the crystal's structure and ground state.", "A partly filled 5f shell has several states in r²SCAN, and a calculation can end in one that is up to 0.1 eV per atom above the lowest, with another gap and another ranking of the magnetic orders. In our tests, r²SCAN's volumes for metals with moments on uranium ran from 4% too small to 7% too large.", "DFT can miss strong correlation in the 5f bands of uranium, so the real states at the Fermi level may be quite different.", "r²SCAN+rVV10 can give a metal moments that are too large, or that the real one lacks, and can choose the wrong order."], "caution": "Some of these results are doubtful; see the notes after them.", "values": {"band_gap_eV": 0.0}, "structure": {"cell": {"a": 5.863, "c": 18.916}, "sites": [["Cs", "4e", 0, 0, 0.355], ["U", "2a", 0, 0, 0], ["Te", "4c", 0, 0.5, 0], ["Te", "4e", 0, 0, 0.1521]], "relaxed_in": "r²SCAN+rVV10", "starting_structure": "a calculated one from the Alexandria database"}, "ground_state": {"method": "r²SCAN+rVV10", "program": "dft", "energy_above_hull_meV_per_atom": 120, "band_gap_eV": 0.0, "band_gap_with_spin_orbit_eV": 0.0, "magnetic_order": "ferrimagnetic", "kind_of_order_is_decided_in_this_method": false}, "notes_on_the_results": {"notes": ["It isn't counted as a half-metal in HSE06: the spin of the negative moments has a gap of 1.87 eV, but the Fermi level lies at or beyond its lower edge.", "HSE06's state is the lower of two that were found with the d or f orbitals filled differently, by 14 meV per atom.", "The remaining notes are on the crystal's structure and ground state.", "The ground state's moments on uranium are the spins alone, without the orbital moments that spin–orbit coupling brings. The real moments on uranium, and their order, may be quite different, and in many such metals they vanish.", "The magnetic order is undecided, since the states that were compared may fill their orbitals differently.", "The ground state's bands, in r²SCAN+rVV10, touch or overlap only slightly, and that functional can close a real gap."]}, "run_times": {"this_property": ["HSE06 single point with band energies (7 atoms, 75 k-points, bands at 6 k-points, spin-polarised): 8.5 min on 16 vCPUs (AMD EPYC).", "HSE06 single point with band energies (7 atoms, 75 k-points, bands at 6 k-points, spin-polarised): 5.0 min on 32 vCPUs (AMD EPYC).", "PBEsol+U single point, 3 runs (7 atoms, 9 k-points, spin-polarised): 5 to 6 s each on 4 vCPUs (AMD EPYC), summing to 16 s.", "PBEsol+U search for the lowest filling of the orbitals (7 atoms, 9 k-points, spin-polarised, light settings): 81 s on 4 vCPUs (Intel Xeon).", "Together these used 5.1 vCPU-hours."]}}